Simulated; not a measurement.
{"formula": "AcCuSbH", "space_group": "P3m1", "property": "Mössbauer parameters", "of": {"nucleus": "121Sb"}, "method": {"name": "r²SCAN", "program": "dft", "known_error": "In our tests its isomer shifts missed 16 measured ones by 0.5 mm/s on average, and its quadrupole couplings missed 83 measured ones of various elements, three of them Sb's, by 10% in the median."}, "notes": ["The parameters are for atoms at rest. Velocities are for the γ ray of 37.13 keV. The coupling is eQVzz, for the ground level's tabulated quadrupole moment Q of −543 mb (Stone, IAEA, INDC(NDS)-0833, 2021).", "The isomer shift is against InSb, from the density at the nucleus by a straight line that is fitted to the measured shifts of 16 sites. In our tests that line put InSb itself at +0.47 mm/s, and not at zero. How well it ranks similar crystals hasn't been tested.", "Spin–orbit coupling is left out, which can move the gradients at and beside Sb. In our tests it moved some heavy elements' by next to nothing, and Bi's in Bi₂Se₃ by over half.", "The remaining notes are on the crystal's structure and ground state.", "With spin–orbit coupling a gap in r²SCAN is usually too narrow, so it needn't be nearer the real one than the gap without."], "caution": "The crystal's structure or ground state is in some doubt; see the notes after the results.", "structure": {"cell": {"a": 4.474, "c": 4.742}, "sites": [["Ac", "1a", 0, 0, 0], ["Cu", "1b", "1/3", "2/3", 0.4158], ["Sb", "1c", "2/3", "1/3", 0.5229], ["H", "1b", "1/3", "2/3", 0.0643]], "relaxed_in": "r²SCAN", "starting_structure": "a calculated one from the Alexandria database"}, "values": {"sites": {"Sb": {"isomer_shift_mm_per_s": 2.01, "quadrupole_coupling_mm_per_s": 3.47, "Vzz_1e21_V_per_m2": -7.91, "asymmetry": 0, "Vzz_axis": "along c"}}}, "ground_state": {"method": "r²SCAN", "program": "dft", "energy_above_hull_meV_per_atom": 0, "magnetic_order": "none"}, "notes_on_the_results": {"notes": ["By Löwdin's projections, Sb's valence shell holds 1.46 s and 3.87 p electrons, of which the p orbital along the axis of Vzz holds 1.29 electrons, and the two across it 1.29 each on average. These counts move charge from anions to cations, so they compare only between sites with like neighbours, and to about 0.03 electron. In our tests an imbalance of under 0.2 electron followed the gradient poorly. In a few test crystals an s electron was worth about −19 mm/s of shift, and a p electron +1.", "The remaining notes are on the crystal's structure and ground state.", "Without spin–orbit coupling, a narrow gap in r²SCAN of a compound of Sb, Te, Hg or Tl can be too wide as well as too narrow."]}, "run_times": {"this_property": ["r²SCAN single point with electric field gradients (4 atoms, 486 k-points): 18 s on 4 vCPUs (Intel Xeon).", "r²SCAN single point (4 atoms, 486 k-points): 13 s on 4 vCPUs (AMD EPYC).", "Together these used 2.1 vCPU-minutes."]}}